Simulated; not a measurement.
{"formula": "FeV2O6", "space_group": "C2/c", "property": "electric field gradients and quadrupole couplings", "method": {"name": "r²SCAN+U (U = 2.5 eV on Fe and 1 eV on V)", "program": "dft", "known_error": "In our tests on 74 crystals, none a known magnet or with a U, 83 quadrupole couplings lay typically 10% from the measured ones, but small ones can be far off, and in four salts with nearly degenerate d orbitals Fe's Mössbauer splittings were mostly 1.6 to 3 times too large."}, "notes": ["The gradients are for atoms at rest. Vzz is the tensor's principal value of largest size. A coupling is the size of eQVzz/h, for the isotope's tabulated quadrupole moment Q (Stone, IAEA, INDC(NDS)-0833, 2021). A site's number counts its element's sites in the structure's order.", "The gradients are those of the magnetic state, whose order, uneven filling of the orbitals or slight distortion can give a site a gradient or an asymmetry that the structure's symmetry forbids. Where it makes a site's atoms differ, the largest is given. An NQR line leaves out the hyperfine field of that order, which would split it.", "The remaining notes are on the crystal's structure and ground state.", "In our tests on oxides, the gap in r²SCAN with a U missed measured ones by 0.5 eV on average, and was about as often too wide as too narrow.", "r²SCAN+U can choose the wrong magnetic order, or give one to a crystal that really has none."], "caution": "Some of these results are doubtful; see the notes after them.", "values": {"sites": {"Fe": {"Vzz_1e21_V_per_m2": 18.8, "asymmetry": 0.3}, "V": {"Vzz_1e21_V_per_m2": -3.92, "asymmetry": 0.3, "Vzz_axis": "at 20° to its shortest bond (to O)", "isotope": "51V", "quadrupole_coupling_size_MHz": 4.93, "highest_NQR_line_MHz": 1.05}, "O1": {"Vzz_1e21_V_per_m2": -4.05, "asymmetry": 0.17, "isotope": "17O", "quadrupole_coupling_size_MHz": 2.51, "highest_NQR_line_MHz": 0.748}, "O2": {"Vzz_1e21_V_per_m2": 3.97, "asymmetry": 0.14, "isotope": "17O", "quadrupole_coupling_size_MHz": 2.46, "highest_NQR_line_MHz": 0.734}, "O3": {"Vzz_1e21_V_per_m2": 2.81, "asymmetry": 0.87, "isotope": "17O", "quadrupole_coupling_size_MHz": 1.74, "highest_NQR_line_MHz": 0.47}}}, "structure": {"cell": {"a": 9.964, "b": 9.056, "c": 5.803, "beta": 110.42}, "sites": [["Fe", "4e", 0, 0.086, 0.25], ["V", "8f", 0.2021, 0.4101, 0.2413], ["O", "8f", 0.1177, 0.0797, 0.647], ["O", "8f", 0.1388, 0.4917, 0.946], ["O", "8f", 0.1458, 0.238, 0.2225]], "relaxed_in": "r²SCAN+U (U = 2.5 eV on Fe and 1 eV on V)", "starting_structure": "a calculated one from the Materials Project"}, "ground_state": {"method": "r²SCAN+U", "program": "dft", "energy_above_hull_meV_per_atom": 15, "magnetic_order": "antiferromagnetic"}, "notes_on_the_results": {"notes": ["By Löwdin's projections, V's d orbitals hold 3.21 electrons, and dxy + dx²−y² − (dxz + dyz)/2 − dz² is −0.20, with z along the axis of Vzz. These counts move charge from anions to cations, so they compare only between sites with like neighbours, and to about 0.03 electron. A positive imbalance makes Vzz more positive, but uneven p orbitals, which aren't counted, often outweigh it.", "Where the asymmetry is near 1, Vzz's sign and axis say little.", "The remaining notes are on the crystal's structure and ground state.", "The electrons with a U may settle in several states, and this is the lowest that a search found in this cell."]}, "run_times": {"this_property": ["r²SCAN+U single point with electric field gradients (36 atoms, 84 k-points, spin-polarised): 59 s on 16 vCPUs (AMD EPYC).", "r²SCAN+U single point (36 atoms, 84 k-points, spin-polarised): 79 s on 16 vCPUs (AMD EPYC).", "Together these used 37 vCPU-minutes."]}}